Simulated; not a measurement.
{"formula": "LiInZrS4", "space_group": "Imma", "property": "refractive index and optical absorption", "method": {"name": "r²SCAN by independent particles, moved to HSE06's gap, without excitons, local fields, phonons or spin–orbit coupling", "program": "dft", "known_error": "In our tests on 54 crystals with direct gaps over 1.2 eV, it missed the refractive index measured below the gap by 3% on average, while Abbe numbers were about a quarter too high, and absorption near the edge was often only half the measured."}, "notes": ["The onsets share the error of HSE06's gap. In our tests on 150 semiconductors to which it gave 1 to 4 eV, HSE06 missed the measured gap by 0.3 eV on average, and was up to about 1 eV too narrow in ionic ones.", "The remaining notes are on the crystal's structure and ground state.", "The gap in r²SCAN is typically 20 to 30% too narrow, by our tests."], "values": {"refractive_index_at_long_wavelengths": 2.57, "electronic_permittivity": 6.6, "refractive_index_at_589_nm": 2.93, "refractive_index_at_589_nm_by_polarisation": {"along a": 3.16, "along b": 2.78, "along c": 2.83}, "birefringence_at_long_wavelengths": 0.158, "birefringence_at_589_nm": 0.387, "abbe_number": null, "onset_of_direct_absorption_at_1_per_μm_eV": 2.21, "onset_above_band_gap_eV": 0.15, "onset_of_direct_absorption_at_10_per_μm_eV": 2.57, "direct_absorption_at_589_nm_per_μm": 0, "efficiency_of_an_ideal_solar_cell_0.5_μm_thick_by_direct_absorption_percent": 17.0}, "structure": {"cell": {"a": 7.483, "b": 7.553, "c": 10.925}, "sites": [["Li", "4e", 0, 0.25, 0.6202], ["In", "4a", 0, 0, 0], ["Zr", "4c", 0.25, 0.25, 0.25], ["S", "8h", 0, 0.0161, 0.2498], ["S", "8i", 0.2371, 0.25, 0.0121]], "relaxed_in": "r²SCAN", "starting_structure": "a calculated one from the Alexandria database"}, "ground_state": {"method": "r²SCAN", "program": "dft", "energy_above_hull_meV_per_atom": 26, "magnetic_order": "none"}, "notes_on_the_results": {"notes": ["Every transition is moved up by 0.51 eV, which makes the least direct gap 2.14 eV, as in HSE06. The band gap in HSE06 is 2.07 eV, and without phonons nothing is absorbed between the two.", "The transition across r²SCAN's least direct gap, at Γ, is weak: its Kane energy 2|p|²/m is 0.87 eV, as a mean over polarisations (2.6 along a, 0.00 along b and 0.00 along c). The first transition at that point whose mean Kane energy is 1 eV or more lies 1.57 eV higher.", "Some polarisation reaches 1 per μm at 2.17 eV, and at 2.40 eV all of them do, a spread of 0.23 eV. By axis, it is first reached at 2.17 eV along a, 2.40 eV along b and 2.23 eV along c.", "Up to 9 eV, the mean ε₂, smoothed by 0.1 eV, has peaks of 7.7 at 3.7 eV and 9.5 at 7.2 eV.", "The mean index rises by 0.4215 from 656 to 486 nm, for an Abbe number of 4.6, which doesn't count, since the crystal absorbs at or near those wavelengths.", "Sunlight (AM1.5G) offers 13.1 mA/cm² above the band gap of 2.07 eV, of which a film 500 nm thick on a mirror, with no reflection at its front, absorbs 10.5 by direct transitions. With only the radiative loss of a perfect absorber with that gap, a film's efficiency would be 17.0%."]}, "run_times": {"this_property": ["HSE06 single point with band energies (14 atoms, 3×3×3 k-mesh, bands at 8 k-points): 32 s on 16 vCPUs (Intel Xeon).", "r²SCAN single point with independent-particle optics (14 atoms, 72 k-points, 36-point k-mesh for the optics, 121 bands, k·p interpolation between the k-points): 86 s on 4 vCPUs (Intel Xeon).", "r²SCAN single point with independent-particle optics (14 atoms, 72 k-points, 1 k-point for the optics, 34 empty bands): 25 s on 4 vCPUs (Intel Xeon).", "Together these used 16 vCPU-minutes."]}}